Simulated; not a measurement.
{"formula": "Sc4OsCl4", "space_group": "C2/c", "property": "band gap", "method": {"name": "HSE06, without phonons or spin–orbit coupling, but for the values that name the coupling", "program": "dft"}, "notes": ["The change that spin–orbit coupling makes to the gap is from HSE06 made self-consistent with it.", "Coordinates of k are in the reciprocal axes of the conventional cell."], "structure": {"cell": {"a": 11.408, "b": 11.266, "c": 6.147, "beta": 90.77}, "sites": [["Sc", "8f", 0.0774, 0.1822, 0.484], ["Sc", "8f", 0.1803, 0.0772, 0.0135], ["Os", "4e", 0, 0.9903, 0.25], ["Cl", "8f", 0.1205, 0.3025, 0.1011], ["Cl", "8f", 0.1944, 0.3867, 0.6022]], "relaxed_in": "r²SCAN", "starting_structure": "a calculated one from the Materials Project"}, "values": {"band_gap_eV": 1.43, "gap_type": "indirect", "valence_top_at": "zone-boundary point k = (1, 0, 0)", "conduction_bottom_at": "Γ", "least_direct_gap_eV": 1.46, "least_direct_gap_at": "zone-boundary point k = (1, 0, 0)", "band_gap_with_spin_orbit_eV": 1.3, "least_direct_gap_with_spin_orbit_eV": 1.34}, "ground_state": {"method": "r²SCAN", "program": "dft", "energy_above_hull_meV_per_atom": 0, "band_gap_eV": 0.86, "band_gap_with_spin_orbit_eV": 0.73, "magnetic_order": "none"}, "notes_on_the_results": {"on_the_method": {"known_error": "In our tests on 13 compounds of Ru, Rh or Os without moments, to which it gave under 2.3 eV, HSE06's gap was always wider than the measured one, by 0.35 eV on average."}}, "run_times": {"this_property": ["HSE06 single point with band energies (18 atoms, 48 k-points, bands at 4 k-points): 39 s on 32 vCPUs (AMD EPYC).", "HSE06 single point (18 atoms, 8 k-points): 13 s on 16 vCPUs (AMD EPYC).", "HSE06+SOC single point (18 atoms, 8 k-points): 72 s on 16 vCPUs (AMD EPYC).", "Together these used 43 vCPU-minutes."]}}